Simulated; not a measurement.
{"series": "Knocking Cl, kicked with any ligands of its own, off Si(110), with one H on each top Si atom, along the normal, after a modification (added HCl)", "what_changes": "the coverage, and with it the site", "about": "These values are gathered from the members' own records, and the series may have further members that aren't given here. A pair of members is compared in the methods that have both. The methods disagree on it if two put it in opposite orders, each by more than any stated margin, and it's otherwise too close to tell if one is within that margin. Signs are counted likewise. A percentage is null where the mean size is within the margin. Agreement between methods doesn't show that they're right.", "quantities": [{"quantity": "the least kick that takes it off, in eV", "methods_and_checks": ["Molecular dynamics in r²SCAN in VASP, on few k-points, with each threshold found to within 3%. Where surfaces are compared, each has one site, chosen for its few bonds to the host, and beside a foreign atom if any is. It needn't be the easiest site. A group's atoms all get the same velocity, and the threshold for a recoil of just one of them could be quite different. A sample was searched again in other functionals. Three thresholds in r²SCAN were checked against electron-beam damage. A threshold's largest part is the energy to free an atom, which was checked by 24 elements' cohesive energies, without zero-point or spin–orbit terms. In r²SCAN those are a mean of 0.36 eV (6%) off, and the differences between elements 0.51 eV (25%), of which 94% have the right sign. The three thresholds meet the marks that were set beforehand, but those differences miss theirs, of 20%, so a comparison between elemental solids is rough."], "members": [{"member": "1 in the cell, or 0.8 per nm²: Cl from atom 84, with 1 bond to Si", "r²SCAN": 5.05}, {"member": "2 in the cell, or 1.6 per nm²: Cl from atom 84, with 1 bond to Si", "note": "Cl₂(SiH) leaves.", "r²SCAN": 4.15}, {"member": "3 in the cell, or 2.4 per nm²: Cl from atom 89, with 1 bond to Si", "note": "Cl₂(SiH) leaves.", "r²SCAN": 7.14}, {"member": "4 in the cell, or 3.2 per nm²: Cl from atom 70, with 1 bond to Si", "note": "Cl₂(SiH) leaves. Its own record lists doubts.", "r²SCAN": 5.3}, {"member": "6 in the cell, or 4.8 per nm²: Cl from atom 57, with 1 bond to Si", "note": "Cl(SiH₂) leaves.", "r²SCAN": 4.64}]}, {"quantity": "the frozen removal energy, in eV", "methods_and_checks": ["In VASP, on few k-points. The energy to take the kicked atoms far away with every atom frozen, theirs and the slab's, as single points on the r²SCAN structure. The slab and the free atoms are each neutral, and each the lowest that a few starting spins led to. The other methods start from r²SCAN's electronic states, and only rVV10 has long-range dispersion. Nothing relaxes, so it's more than a desorption energy. It can't be measured."], "members": [{"member": "1 in the cell, or 0.8 per nm²: Cl from atom 84, with 1 bond to Si", "r²SCAN": 4.13, "r²SCAN+rVV10": 4.25, "PBEsol": 4.41, "RPBE": 3.79, "HSE06": 4.12}, {"member": "2 in the cell, or 1.6 per nm²: Cl from atom 84, with 1 bond to Si", "r²SCAN": 4.47, "r²SCAN+rVV10": 4.56, "PBEsol": 4.75, "RPBE": 4.19, "HSE06": 4.47}, {"member": "3 in the cell, or 2.4 per nm²: Cl from atom 89, with 1 bond to Si", "r²SCAN": 4.57, "r²SCAN+rVV10": 4.65, "PBEsol": 4.85, "RPBE": 4.3, "HSE06": 4.56}, {"member": "4 in the cell, or 3.2 per nm²: Cl from atom 70, with 1 bond to Si", "note": "Its own record lists doubts.", "r²SCAN": 4.49, "r²SCAN+rVV10": 4.58, "PBEsol": 4.76, "RPBE": 4.21, "HSE06": 4.49}, {"member": "6 in the cell, or 4.8 per nm²: Cl from atom 57, with 1 bond to Si", "r²SCAN": 4.49, "r²SCAN+rVV10": 4.58, "PBEsol": 4.76, "RPBE": 4.22, "HSE06": 4.48}], "agreement": {"margin": 0.1, "all methods": {"on_each_member's_sign": {"agree": 5, "disagree": 0}, "on_each_pair's_order": {"agree": 4, "disagree": 0, "too_close_to_tell": 6}}, "r²SCAN+rVV10 against r²SCAN": {"on_each_member's_sign": {"agree": 5, "disagree": 0}, "on_each_pair's_order": {"agree": 4, "disagree": 0, "too_close_to_tell": 6}, "mean_difference": 0.094, "mean_absolute_difference_as_percent_of_the_mean_size": 2.1, "mean_absolute_difference_in_changes_between_members_as_percent_of_their_mean_size": 8.9}, "PBEsol against r²SCAN": {"on_each_member's_sign": {"agree": 5, "disagree": 0}, "on_each_pair's_order": {"agree": 4, "disagree": 0, "too_close_to_tell": 6}, "mean_difference": 0.276, "mean_absolute_difference_as_percent_of_the_mean_size": 6.2, "mean_absolute_difference_in_changes_between_members_as_percent_of_their_mean_size": 3.3}, "RPBE against r²SCAN": {"on_each_member's_sign": {"agree": 5, "disagree": 0}, "on_each_pair's_order": {"agree": 4, "disagree": 0, "too_close_to_tell": 6}, "mean_difference": -0.288, "mean_absolute_difference_as_percent_of_the_mean_size": 6.5, "mean_absolute_difference_in_changes_between_members_as_percent_of_their_mean_size": 16.7}, "HSE06 against r²SCAN": {"on_each_member's_sign": {"agree": 5, "disagree": 0}, "on_each_pair's_order": {"agree": 4, "disagree": 0, "too_close_to_tell": 6}, "mean_difference": -0.006, "mean_absolute_difference_as_percent_of_the_mean_size": 0.1, "mean_absolute_difference_in_changes_between_members_as_percent_of_their_mean_size": 3.3}}}]}